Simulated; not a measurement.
{"formula": "In2ZrI4Cl2", "space_group": "C2/m", "property": "electric field gradients and quadrupole couplings", "method": {"name": "r²SCAN+rVV10", "program": "dft", "known_error": "In our tests on 74 crystals, 83 quadrupole couplings of various elements lay typically 10% from the measured ones, and within 25% four times in five, though small ones can be far off."}, "notes": ["The gradients are for atoms at rest. Vzz is the tensor's principal value of largest size. A coupling is the size of eQVzz/h, for the isotope's tabulated quadrupole moment Q (Stone, IAEA, INDC(NDS)-0833, 2021).", "Spin–orbit coupling is left out, which can move the gradients at and beside In and I. In our tests it moved some heavy elements' by next to nothing, and Bi's in Bi₂Se₃ by over half.", "The remaining notes are on the crystal's structure and ground state.", "The gap of a halide in r²SCAN+rVV10 is typically 25 to 35% too narrow, by our tests."], "caution": "The crystal's structure or ground state is in some doubt; see the notes after the results.", "structure": {"cell": {"a": 12.522, "b": 8.043, "c": 6.285, "beta": 96.97}, "sites": [["In", "4i", 0.3274, 0, 0.7689], ["Zr", "2a", 0, 0, 0], ["I", "8j", 0.1085, 0.2542, 0.784], ["Cl", "4i", 0.1464, 0, 0.2891]], "relaxed_in": "r²SCAN+rVV10", "starting_structure": "a calculated one from the Alexandria database"}, "values": {"sites": {"In": {"Vzz_1e21_V_per_m2": -0.171, "asymmetry": 0.25, "isotope": "115In", "quadrupole_coupling_size_MHz": 3.18, "highest_NQR_line_MHz": 0.528}, "Zr": {"Vzz_1e21_V_per_m2": -11.4, "asymmetry": 0.01, "isotope": "91Zr", "quadrupole_coupling_size_MHz": 48.6, "highest_NQR_line_MHz": 14.6}, "I": {"Vzz_1e21_V_per_m2": -14.9, "asymmetry": 0.8, "isotope": "127I", "quadrupole_coupling_size_MHz": 248, "highest_NQR_line_MHz": 67.8}, "Cl": {"Vzz_1e21_V_per_m2": 4.3, "asymmetry": 0.22, "Vzz_axis": "towards a neighbouring Zr", "isotope": "35Cl", "quadrupole_coupling_size_MHz": 8.49, "highest_NQR_line_MHz": 4.28}}}, "ground_state": {"method": "r²SCAN+rVV10", "program": "dft", "energy_above_hull_meV_per_atom": 28, "magnetic_order": "none"}, "notes_on_the_results": {"notes": ["By Löwdin's projections, Cl's p orbital along the axis of Vzz holds 1.75 electrons, and the two across it 1.84 each on average. These counts move charge from anions to cations, so they compare only between sites with like neighbours, and to about 0.03 electron. In our tests an imbalance of under 0.2 electron followed the gradient poorly.", "The remaining notes are on the crystal's structure and ground state.", "The crystal's relaxation moved far from the starting structure."]}, "run_times": {"this_property": ["r²SCAN+rVV10 single point with electric field gradients (9 atoms, 126 k-points): 34 s on 4 vCPUs (Intel Xeon).", "r²SCAN+rVV10 single point (9 atoms, 126 k-points): 50 s on 4 vCPUs (Intel Xeon).", "Together these used 5.6 vCPU-minutes."]}}